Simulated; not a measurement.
{"formula": "Sr4N2S", "space_group": "Cmcm", "property": "infrared spectrum", "method": {"name": "r²SCAN, from the harmonic vibrations at Γ and the Born charges", "program": "dft", "known_error": "In our tests of r²SCAN on 200 measured infrared and Raman lines of 41 crystals, half of the frequencies were within 1.6% and nine in ten within 7%, soft ones worst, but no intensity was compared with a measurement."}, "notes": ["By symmetry, the optical modes are 6Ag + 4B1g + 2B2g + 6B3g, seen in Raman spectra alone; 7B1u + 7B2u + 4B3u, seen in infrared spectra alone; and 3Au, seen in neither.", "Only a few kinds of bond are examined in naming a mode's motion, so it may also stretch others.", "The lines are at their harmonic, transverse frequencies. Stability away from Γ wasn't calculated. Intensities are areas, averaged over directions and for a mole of the formula as it's written. A relative one has the largest as 100, and is null where symmetry forbids the line. Brackets give the direction of the field that is absorbed. Only the main shares of the kinetic energy are given."], "values": {"infrared_active_lines": 18, "strongest_line_cm-1": 188, "its_intensity_km_per_mol": 1759, "total_intensity_km_per_mol": 5550, "highest_polar_longitudinal_frequency_cm-1": 458, "lines": [{"frequency_cm-1": 45, "symmetry": "B1u (∥ c)", "relative_intensity": 1, "raman_active": false, "kinetic_energy": "Sr 89%"}, {"frequency_cm-1": 45, "symmetry": "Au", "relative_intensity": null, "raman_active": false, "kinetic_energy": "Sr 86%"}, {"frequency_cm-1": 62, "symmetry": "B3u (∥ a)", "relative_intensity": 13, "raman_active": false, "kinetic_energy": "Sr 89%"}, {"frequency_cm-1": 63, "symmetry": "Au", "relative_intensity": null, "raman_active": false, "kinetic_energy": "Sr 96%"}, {"frequency_cm-1": 71, "symmetry": "B1g", "relative_intensity": null, "raman_active": true, "kinetic_energy": "Sr 83%, S 16%"}, {"frequency_cm-1": 84, "symmetry": "Ag", "relative_intensity": null, "raman_active": true, "kinetic_energy": "Sr 85%"}, {"frequency_cm-1": 92, "symmetry": "B3u (∥ a)", "relative_intensity": 0, "raman_active": false, "kinetic_energy": "Sr 90%"}, {"frequency_cm-1": 92, "symmetry": "B2u (∥ b)", "relative_intensity": 4, "raman_active": false, "kinetic_energy": "Sr 92%"}, {"frequency_cm-1": 94, "symmetry": "B1u (∥ c)", "relative_intensity": 4, "raman_active": false, "kinetic_energy": "Sr 92%"}, {"frequency_cm-1": 105, "symmetry": "B2u (∥ b)", "relative_intensity": 0, "raman_active": false, "kinetic_energy": "Sr 94%"}, {"frequency_cm-1": 115, "symmetry": "B2g", "relative_intensity": null, "raman_active": true, "kinetic_energy": "Sr 94%"}, {"frequency_cm-1": 120, "symmetry": "B1g", "relative_intensity": null, "raman_active": true, "kinetic_energy": "Sr 93%"}, {"frequency_cm-1": 120, "symmetry": "B3g", "relative_intensity": null, "raman_active": true, "kinetic_energy": "Sr 99%"}, {"frequency_cm-1": 124, "symmetry": "B3g", "relative_intensity": null, "raman_active": true, "kinetic_energy": "Sr 66%, S 32%"}, {"frequency_cm-1": 130, "symmetry": "B2u (∥ b)", "relative_intensity": 9, "raman_active": false, "kinetic_energy": "Sr 93%"}, {"frequency_cm-1": 142, "symmetry": "B1u (∥ c)", "relative_intensity": 3, "raman_active": false, "kinetic_energy": "Sr 76%, S 22%"}, {"frequency_cm-1": 142, "symmetry": "B3g", "relative_intensity": null, "raman_active": true, "kinetic_energy": "Sr 67%, S 27%"}, {"frequency_cm-1": 150, "symmetry": "B1u (∥ c)", "relative_intensity": 7, "raman_active": false, "kinetic_energy": "Sr 52%, S 40%"}, {"frequency_cm-1": 152, "symmetry": "Ag", "relative_intensity": null, "raman_active": true, "kinetic_energy": "Sr 91%"}, {"frequency_cm-1": 185, "symmetry": "B2u (∥ b)", "relative_intensity": 0, "raman_active": false, "kinetic_energy": "Sr 92%"}, {"frequency_cm-1": 186, "symmetry": "B1u (∥ c)", "relative_intensity": 3, "raman_active": false, "kinetic_energy": "Sr 85%"}, {"frequency_cm-1": 186, "symmetry": "Ag", "relative_intensity": null, "raman_active": true, "kinetic_energy": "Sr 95%"}, {"frequency_cm-1": 188, "symmetry": "B3u (∥ a)", "relative_intensity": 100, "raman_active": false, "kinetic_energy": "N 78%, Sr 20%", "motion": "stretches Sr–N"}, {"frequency_cm-1": 193, "symmetry": "Au", "relative_intensity": null, "raman_active": false, "kinetic_energy": "N 83%, Sr 17%", "motion": "stretches Sr–N"}, {"frequency_cm-1": 195, "symmetry": "B3g", "relative_intensity": null, "raman_active": true, "kinetic_energy": "Sr 58%, S 35%"}, {"frequency_cm-1": 204, "symmetry": "B1g", "relative_intensity": null, "raman_active": true, "kinetic_energy": "N 88%", "motion": "stretches Sr–N"}, {"frequency_cm-1": 209, "symmetry": "B2g", "relative_intensity": null, "raman_active": true, "kinetic_energy": "N 94%", "motion": "stretches Sr–N"}, {"frequency_cm-1": 216, "symmetry": "B3u (∥ a)", "relative_intensity": 4, "raman_active": false, "kinetic_energy": "S 82%"}, {"frequency_cm-1": 216, "symmetry": "B1g", "relative_intensity": null, "raman_active": true, "kinetic_energy": "S 80%"}, {"frequency_cm-1": 220, "symmetry": "B2u (∥ b)", "relative_intensity": 40, "raman_active": false, "kinetic_energy": "S 63%, Sr 28%"}, {"frequency_cm-1": 225, "symmetry": "Ag", "relative_intensity": null, "raman_active": true, "kinetic_energy": "S 72%, Sr 27%"}, {"frequency_cm-1": 252, "symmetry": "B1u (∥ c)", "relative_intensity": 0, "raman_active": false, "kinetic_energy": "N 83%", "motion": "stretches Sr–N"}, {"frequency_cm-1": 278, "symmetry": "B2u (∥ b)", "relative_intensity": 43, "raman_active": false, "kinetic_energy": "N 76%, S 15%", "motion": "stretches Sr–N"}, {"frequency_cm-1": 327, "symmetry": "Ag", "relative_intensity": null, "raman_active": true, "kinetic_energy": "N 99%", "motion": "stretches Sr–N"}, {"frequency_cm-1": 332, "symmetry": "B3g", "relative_intensity": null, "raman_active": true, "kinetic_energy": "N 88%", "motion": "stretches Sr–N"}, {"frequency_cm-1": 341, "symmetry": "B1u (∥ c)", "relative_intensity": 80, "raman_active": false, "kinetic_energy": "N 93%", "motion": "stretches Sr–N"}, {"frequency_cm-1": 384, "symmetry": "B3g", "relative_intensity": null, "raman_active": true, "kinetic_energy": "N 97%", "motion": "stretches Sr–N"}, {"frequency_cm-1": 414, "symmetry": "Ag", "relative_intensity": null, "raman_active": true, "kinetic_energy": "N 97%", "motion": "stretches Sr–N"}, {"frequency_cm-1": 450, "symmetry": "B2u (∥ b)", "relative_intensity": 3, "raman_active": false, "kinetic_energy": "N 93%", "motion": "stretches Sr–N"}]}, "structure": {"cell": {"a": 3.93, "b": 12.969, "c": 12.75}, "sites": [["Sr", "4a", 0, 0, 0], ["Sr", "4c", 0, 0.4435, 0.25], ["Sr", "8f", 0, 0.2666, 0.6059], ["N", "8f", 0, 0.3625, 0.0683], ["S", "4c", 0, 0.1082, 0.25]], "relaxed_in": "r²SCAN", "starting_structure": "a calculated one from the Alexandria database"}, "ground_state": {"method": "r²SCAN", "program": "dft", "energy_above_hull_meV_per_atom": 28, "magnetic_order": "none"}, "notes_on_the_results": {"notes": ["The Born charges, as means over directions and each element's atoms, are 2.21 for Sr, −3.23 for N and −2.37 for S. A line's dipole needn't follow from the mean Born charges, since their principal values run from 1.86 to 2.71 for Sr.", "The remaining notes are on the crystal's structure and ground state.", "At its size, the gap in r²SCAN is typically 20 to 40% too narrow, by our tests, and can be under half the real one."]}, "run_times": {"this_property": ["r²SCAN DFPT Γ-point phonons, permittivity and Born charges with their ground state (14 atoms, 80 k-points, further k-points of its own for the field's response): 96 s on 16 vCPUs (AMD EPYC)."]}}